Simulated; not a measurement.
{"formula": "Sr7NbSi2N9", "space_group": "P2_1/m", "property": "relaxed structure and formation energy", "method": {"name": "r²SCAN", "program": "dft", "known_error": "On compounds other than oxides and halides in our tests, it missed measured formation enthalpies by 0.06 eV per atom and volumes by 1.6% on average. Its competing phases and elements may have used any of our builds. Put on one zero, their energies agreed within 0.13 meV per atom in nine of ten, but about one magnetic run in fifty ended in another state."}, "notes": ["A learned potential took the relaxation's first steps, and DFT finished it. No distortion of lower symmetry was looked for, except any that an order of spins or orbitals brings, so the crystal may be unstable against one.", "The hull is built from a list of measured and predicted phases of these elements, in the same method. Most of those were relaxed by a learned potential and then loosely by DFT, which in a few left the potential's cell as it was.", "In our tests the cohesive energies of 22 transition metals missed by 0.4 eV per atom on average, and a compound carries its elements' errors in proportion.", "A label such as Sr1 counts that element's sites, in the structure's order.", "Our list of phases has no other structure of this formula, so none was compared.", "The gap in r²SCAN is typically 20 to 30% too narrow, by our tests."], "values": {"formation_energy_eV_per_atom": -1.237, "energy_above_hull_meV_per_atom": 0, "cohesive_energy_eV_per_atom": 5.0, "band_gap_eV": 2.02, "gap_is_direct": true, "least_direct_gap_eV": 2.02, "density_g_per_cm3": 4.73, "volume_Å3_per_atom": 16.41, "magnetic_order": "none", "dimensions_of_bonding": 3, "is_polar": false, "nearest_neighbours_Å": {"Si–N": 1.73, "Nb–N": 1.9, "Sr–N": 2.48}, "neighbours": {"Sr1": "5 N (2 at 2.49, 2 at 2.50 and 1 at 2.59 Å) [distorted SrN₅ square pyramid]", "Sr2": "6 N at 2.60 to 2.88 Å", "Sr3": "6 N at 2.48 to 2.87 Å", "Sr4": "6 N (5 at 2.63 to 2.89 and 1 at 3.24 Å) [2 more N at 3.38 to 3.39 Å]", "Nb": "5 N (1 at 1.90, 2 at 2.00 and 2 at 2.34 Å) and 1 Si at 2.90 Å [NbN₅ square pyramid]", "Si1": "4 N (2 at 1.76, 1 at 1.81 and 1 at 1.82 Å) and 1 Si at 2.45 Å [SiN₄ tetrahedron, angles 94 to 114°]", "Si2": "4 N (2 at 1.73 and 2 at 1.80 Å), 1 Si at 2.45 Å and 1 Nb at 2.90 Å [SiN₄ tetrahedron, angles 95 to 114°]", "N1": "2 Si at 1.80 and 1.82 Å (85° apart) and 4 Sr (2 at 2.86 and 2 at 2.87 Å)", "N2 and N4": "1 Nb at 1.90 to 2.00 Å and 5 Sr at 2.48 to 2.88 Å", "N3": "2 Si at 1.80 and 1.81 Å (86° apart) and 4 Sr (2 at 2.77 and 2 at 3.24 Å)", "N5": "1 Si at 1.76 Å and 5 Sr at 2.50 to 2.69 Å", "N6": "1 Si at 1.73 Å, 1 Nb at 2.34 Å and 4 Sr at 2.51 to 2.89 Å"}, "shortest_distances_of_other_pairs_Å": {"Sr–Si": 2.96, "Sr–Nb": 3.31, "Sr–Sr": 3.45}, "lowest_mixture_of_other_formulas": [{"formula": "Sr5Si2N6", "space_group": "C2/c", "share_of_atoms": 0.684, "formation_energy_eV_per_atom": -1.197, "structure_is_from": "the Materials Project"}, {"formula": "Sr2NbN3", "space_group": "C2/c", "share_of_atoms": 0.316, "formation_energy_eV_per_atom": -1.292, "structure_is_from": "the Materials Project"}], "energy_above_that_mixture_meV_per_atom": -10}, "structure": {"cell": {"a": 6.382, "b": 10.314, "c": 9.473, "beta": 90.46}, "sites": [["Sr", "2e", 0.1007, 0.25, 0.205], ["Sr", "4f", 0.0721, 0.5824, 0.1676], ["Sr", "4f", 0.2486, 0.0796, 0.5068], ["Sr", "4f", 0.431, 0.5521, 0.8312], ["Nb", "2e", 0.7163, 0.25, 0.438], ["Si", "2e", 0.3265, 0.25, 0.9334], ["Si", "2e", 0.5402, 0.25, 0.7193], ["N", "2e", 0.2608, 0.25, 0.7461], ["N", "2e", 0.4577, 0.25, 0.3376], ["N", "2e", 0.6067, 0.25, 0.9045], ["N", "4f", 0.1257, 0.605, 0.6521], ["N", "4f", 0.2357, 0.1066, 0.0127], ["N", "4f", 0.3682, 0.616, 0.3709]], "relaxed_in": "r²SCAN", "before_relaxation": {"source": "a guess, made by putting other elements into another crystal's structure, and relaxing or resizing it with learned potentials", "space_group": "P2_1/m", "cell": {"a": 6.374, "b": 10.302, "c": 9.495, "beta": 90.33}, "sites": [["Sr", "2e", 0.1009, 0.25, 0.2027], ["Sr", "4f", 0.0712, 0.5818, 0.1675], ["Sr", "4f", 0.2479, 0.0799, 0.5076], ["Sr", "4f", 0.4338, 0.5492, 0.8294], ["Nb", "2e", 0.7164, 0.25, 0.4364], ["Si", "2e", 0.3289, 0.25, 0.9327], ["Si", "2e", 0.5414, 0.25, 0.7183], ["N", "2e", 0.2619, 0.25, 0.7458], ["N", "2e", 0.4554, 0.25, 0.3389], ["N", "2e", 0.6095, 0.25, 0.9022], ["N", "4f", 0.1248, 0.6051, 0.6535], ["N", "4f", 0.2386, 0.1065, 0.0111], ["N", "4f", 0.367, 0.6154, 0.3714]]}}, "notes_on_the_results": {"notes": ["Through its 5 to 6 N, each Sr shares edges with 6 to 8 Sr, 0 to 2 Nb and 1 to 2 Si, and corners with 5 to 8 Sr (Sr–N–Sr 102 to 171°), 1 to 2 Nb and 0 to 3 Si. Through its 5 N, Nb shares edges with 7 Sr and 1 Si, and corners with 9 Sr. Through its 4 N, Si1 shares edges with 5 Sr and 1 Si, and corners with 8 Sr. Through its 4 N, Si2 shares edges with 4 Sr, 1 Nb and 1 Si, and corners with 8 Sr.", "The formation energy is relative to fcc Sr (ferromagnetic in r²SCAN, unlike the real metal; the moments lower that metal by about 8 meV per Sr atom), bcc Nb, diamond Si and N₂ molecules.", "The relaxed crystal is itself among the listed phases, one built by analogy with a form of Ca₇NbSi₂N₉.", "No moments survive from a start with parallel spins.", "The band gap is direct, at Γ."]}, "run_times": {"relaxation_and_ground_state": ["The learned potential PET-MAD, first guess at the structure, which DFT may not use (38 atoms): 23 s on 4 vCPUs (AMD EPYC).", "r²SCAN single point, 2 runs (38 atoms): 16 s (60 k-points) and 19 s (16 k-points, spin-polarised) on 16 vCPUs (AMD EPYC).", "r²SCAN relaxation (38 atoms, 16 k-points, 7 steps): 21 s on 16 vCPUs (AMD EPYC).", "r²SCAN single point with band energies, 2 runs (38 atoms, 16 k-points): 9 s (bands at 5 k-points) and 29 s (bands at 68 k-points) on 16 vCPUs (AMD EPYC).", "Together these used 27 vCPU-minutes."]}}